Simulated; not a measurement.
{"formula": "Tl2O3", "space_group": "R-3c", "property": "orbital make-up of the electronic states", "method": {"name": "r²SCAN, with Löwdin's projections of the states", "program": "our DFT code", "known_error": "In our tests on 61 crystals, our DFT code and VASP agreed within 0.05 eV on a centre and 1 point on a share nine times in ten, but another choice of orbitals often changes a share by 10 to 60% of itself, and typically moves a centre by 0.1 eV, or by 0.3 for an early metal's d and 0.7 for a metal's p."}, "notes": ["Our DFT code projects the states on free atoms' orbitals, made orthogonal by Löwdin's method, and our own script averages over energy, so counts and shares are approximate.", "A shell's centre is the mean energy of the middle 80% of its filled states, over all its element's atoms, and its marks are the means around their 10% and 90% points. Its count includes its share of the bonds, so a formally empty shell has one too.", "What a shell has below the lowest energy that is counted, as in the 2s bands of N, O and F, is left out, so its count can be short.", "Energies are from the Fermi level, and states are counted down to −12 eV, or −17 for Tl 6s. A shell may have gaps between its marks, so its centre is a mean and needn't be a level. Weight in a distant band can pull a mark far out, and the centre too.", "Densities of states are of both spins, and are converged to about 5%, except beside narrow peaks and in dips. Those at the Fermi level are averaged over about 0.1 eV, so beside a steep edge they take in its tail.", "The rest of the states lies in shells that aren't named, such as most elements' outer s, or in no orbital, as between the atoms.", "These states are calculated without spin–orbit coupling, which would split Tl 6p."], "caution": "The crystal's structure or ground state is in some doubt; see the notes after the results.", "values": {"filled_shells": {"Tl 6s": {"electrons_per_atom": 0.8, "centre_eV": -4.9, "lower_mark_eV": -6.1, "upper_mark_eV": -3.2}, "Tl 6p": {"electrons_per_atom": 0.7, "centre_eV": -2.6, "lower_mark_eV": -6.1, "upper_mark_eV": -1.1}, "O 2p": {"electrons_per_atom": 4.9, "centre_eV": -1.89, "lower_mark_eV": -5.8, "upper_mark_eV": -0.3}}, "states_at_the_fermi_level_per_eV_per_atom": null, "mean_states_per_eV_per_atom_in_ranges_from_the_fermi_level": {"−1.5 to 0 eV": 1.04, "−0.3 to 0 eV": 1.35, "0 to 0.3 eV": 0.008, "0 to 1.5 eV": 0.015}, "shares_at_the_fermi_level_percent": {"O 2p": 91, "Tl 6p": 1, "the rest": 8}, "states_at_the_fermi_level_per_eV_per_atom_of_its_element": null}, "structure": {"cell": {"a": 5.782, "c": 14.912}, "sites": [["Tl", "12c", 0, 0, 0.1384], ["O", "18e", 0.2927, 0, 0.25]], "relaxed_in": "r²SCAN", "starting_structure": "a calculated one from the Materials Cloud three-dimensional crystals database, as copied in the data set Massive Atomic Diversity"}, "ground_state": {"method": "r²SCAN", "program": "our DFT code", "energy_above_hull_meV_per_atom": 23, "magnetic_order": "none"}, "notes_on_the_results": {"notes": ["No value is given for the states at the Fermi level, since the states vary too steeply with energy there for an average to describe them.", "Within 1.5 eV of the Fermi level the density of states, per eV and atom and averaged over about 0.1 eV, is highest (1.87) at −0.25 eV. It stays above half of that from −0.58 to −0.08 eV. Within 1.5 eV of the Fermi level it is lowest (0.008) at +0.20 eV.", "The remaining notes are on the crystal's structure and ground state.", "The crystal lies 23 meV per atom above another structure of this formula, a measured one (COD 1535188) in space group Ia-3.", "The ground state's bands, in r²SCAN, touch or overlap only slightly, and that functional can close a real gap."]}, "run_times": {"this_property": ["Our DFT code, r²SCAN single point with density of states (10 atoms, 8×8×8 k-mesh, 14×14×14 k-mesh for the density of states): 15 s on 16 vCPUs (AMD EPYC)."]}}